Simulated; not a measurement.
{"material": "amorphous Y₈₆La₈Al₆ oxide", "nominal_atomic_percent": {"Al": 2.4, "La": 3.2, "O": 60.0, "Y": 34.4}, "how_its_cells_were_made": "The learned potential PET-MAD-S 1.6 cooled 6 melts of about 100 atoms (starting temperature 3600 to 4100 K) at 79 to 760 K/ps, with its pressure corrected to DFT's, to 45% of their starting temperature, and then to 300 K in a few ps. VASP, in r²SCAN+rVV10 without spin, then relaxed each glass's atoms and volume at 0 K. Springs kept the hot anions from pairing. So fast a quench leaves more disorder than a real glass has, and the composition may really crystallise or unmix.", "remarks": ["Some of these results are doubtful; see the notes after them."], "cell": "Number 5 of 5. One cell's values scatter about the glass's.", "atoms_in_the_cell": {"Al": 2, "La": 3, "O": 60, "Y": 35}, "structure": {"method": "A learned potential's quench, last relaxed in r²SCAN+rVV10 by our DFT code.", "cubic_cell_side_angstrom": 11.301, "positions_angstrom": {"Al": [[0.98, 3.46, 2.17], [10.34, 8.73, 5.01]], "La": [[5.79, 0.32, 6.91], [0.59, 10.86, 2.68], [3.68, 5.6, 2.86]], "O": [[10.78, 7.11, 11.16], [5.61, 1.95, 1.12], [8.46, 1.73, 4.15], [6.81, 7.36, 7.61], [2.17, 6.57, 1.21], [0.53, 9.59, 0.71], [9.34, 10.75, 1.72], [11.15, 2.82, 3.51], [9.53, 9.33, 9.35], [9.91, 3.5, 9.48], [4.17, 3.69, 4.1], [10.07, 10.4, 4.46], [6.46, 11.16, 2.72], [3.29, 1.12, 10.55], [5.37, 7.48, 10.08], [7.19, 4.44, 7.32], [0.16, 1.06, 9.72], [7.28, 4.56, 10.23], [1.93, 6.71, 9.23], [2.27, 9.18, 3.48], [1.42, 0.59, 4.83], [11.24, 0.68, 7.13], [9.61, 6.47, 8.41], [4.02, 1.08, 3.6], [6.42, 6.34, 5.07], [2.84, 10.91, 1.59], [6.95, 3.95, 3.09], [5.42, 9.89, 8.49], [3.56, 6.39, 5.08], [4.31, 4.06, 7.49], [4.24, 6.68, 7.66], [3.18, 9.01, 6.46], [0.94, 1.68, 1.38], [0.73, 6.28, 6.5], [2.68, 3.75, 1.54], [1.12, 5.02, 3.27], [9.23, 5.53, 1.88], [4.59, 8.46, 2.18], [0.13, 4.24, 0.75], [8.04, 7.43, 10.86], [11.17, 7.73, 3.79], [1.46, 9.68, 8.79], [8.18, 1.22, 7.41], [5.96, 2.32, 5.67], [8.46, 2.68, 0.94], [10.24, 3.07, 6.34], [3.47, 9.56, 10.68], [1.59, 3.54, 6.28], [5.9, 5.97, 1.76], [8.72, 8.09, 5.18], [5.9, 9.87, 5.14], [4.38, 4.37, 10.45], [6.84, 10.04, 11.11], [1.87, 3.78, 9.1], [0.18, 8.94, 6.36], [8.73, 0.98, 10.25], [7.9, 8.29, 2.28], [5.8, 1.52, 9.12], [9.04, 4.94, 4.8], [3.4, 1.0, 7.16]], "Y": [[5.06, 11.04, 10.33], [2.66, 8.69, 1.23], [0.23, 2.74, 8.07], [2.98, 2.15, 5.28], [6.3, 4.04, 0.79], [0.05, 7.79, 8.49], [7.67, 0.53, 0.92], [7.69, 6.3, 3.29], [6.19, 7.93, 0.82], [9.78, 0.02, 8.61], [1.82, 7.78, 5.11], [11.28, 6.4, 1.93], [6.05, 1.97, 3.49], [2.2, 5.04, 10.91], [5.68, 5.6, 8.95], [9.1, 3.5, 2.83], [10.6, 1.21, 5.11], [9.32, 5.63, 10.46], [7.98, 9.93, 3.68], [2.47, 5.34, 7.47], [1.62, 10.96, 10.61], [1.72, 10.68, 6.81], [5.32, 4.57, 5.7], [8.38, 6.33, 6.59], [8.12, 2.98, 5.95], [9.57, 8.93, 0.32], [5.22, 7.9, 6.07], [4.35, 10.23, 3.44], [3.5, 8.37, 8.85], [3.83, 2.61, 9.02], [7.26, 8.63, 9.24], [0.02, 4.65, 5.16], [3.38, 1.68, 1.42], [10.48, 2.28, 11.24], [7.77, 2.65, 9.18]]}}, "density": {"method": "The volume that VASP's r²SCAN+rVV10 gave after the learned potential's quench.", "known_error": "It was 4% from the measured density (root mean square) in 45 oxide glasses and dense films.", "g_per_cm3": 5.23}, "thermal_conductivity": {"method": "Calculated by the harmonic theory of Allen and Feldman, in r²SCAN+rVV10 without spin, by our plane-wave PAW DFT code. That relaxed the cell's atoms again at its volume, to 0.003 eV/Å, and found its force constants by perturbation theory, at 500 eV and Γ. They were interpolated to 4×4×4 wavevectors, with the long-ranged forces of the Born charges. A mode's diffusivity sums its couplings to the others by the heat flux, and we gave that sum's delta function a Gaussian's standard deviation of 0.99 meV, which is four spacings of the lower half of the modes. The modes have Bose–Einstein statistics, and the structure is frozen at every temperature. Anharmonicity, the long free paths of sound waves, any electrons' heat and a film's interfaces are left out.", "known_error": "It usually reads low, and it failed its check on films. For about 55 bulk oxide glasses at room temperature, it gave a median 0.8 of the measured value, and 0.65 to 1.1 for eight in ten. About a quarter of those were measured as diffusivities, which we multiplied by our own heat capacities. For 19 oxide and nitride films the median was 0.8 too, but that range was 0.5 to 1.6, and it predicted the changes between one laboratory's films no better than assuming none. In–Zn and In–Ga–Zn oxides read 0.45 to 0.75, and no oxide of Hf or Zr could be checked. Other temperatures are nearly unchecked, and the cold values can be much lower still, as Si₃N₄'s was at 100 K.", "at_300_k_w_per_m_k": 0.912, "along_x_y_and_z_at_300_k_w_per_m_k": [0.904, 0.93, 0.901], "by_temperature_w_per_m_k": {"100 K": 0.49, "150 K": 0.669, "200 K": 0.785, "250 K": 0.861, "300 K": 0.912, "400 K": 0.97, "500 K": 1.0, "600 K": 1.02}}, "dielectric_response": {"method": "Perturbation theory in r²SCAN+rVV10 by our DFT code, on a shifted 2×2×2 mesh, with the ions' part from the harmonic modes at Γ. One soft mode can dominate that part in a cell.", "known_error": "These weren't themselves checked against measurements. In 356 oxide cells both constants were a median 2% above those of a method in VASP, whose static constant erred by about 25% against measured oxides. That one was 1.6 to 1.8 times too high for five of nine films with much La or Zr, and only 0.4 to 0.6 of the four highest measured constants, those of Nb₂O₅, SrTa₂O₆, LaLuO₃ and a bismuth borate.", "electronic_dielectric_constant": 3.96, "static_dielectric_constant": 19.8, "mean_born_charges_e": {"Al": 2.66, "La": 4.05, "O": -2.45, "Y": 3.69}}, "notes_on_the_results": {"remarks": ["2 of the 6 melts showed Bragg peaks at first, and ended amorphous only when cooled again, faster.", "1 of the 6 melts ended with crystallites or stacked layers, and is left out."]}, "run_times": ["r²SCAN+rVV10 relaxation, perturbation theory with a field and Allen–Feldman sums in our DFT code (100 atoms): 626 s on 16 vCPUs (AMD EPYC)."]}